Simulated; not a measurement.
{"formula": "ZnInGaO4", "crystal": "ordered InGaZnO4", "space_group": "R3m", "property": "how much a point defect lowers the lattice thermal conductivity", "of": {"defect": "Sb on Zn's site", "site": "3a (0, 0, -0.0004)", "charge": 1, "unpaired_electrons": 0, "guest's_distance_from_that_site_in_r²SCAN_Å": 0.2, "masses_amu": {"Sb": 121.8, "Zn": 65.4}, "1e20_per_cm3_as_percent_of_the_atoms": 0.12}, "series": ["Defects on Zn's site in ordered InGaZnO4, at a charge of +1, as scatterers of heat", "Sb on Zn's site in ordered InGaZnO4, at each charge, as a scatterer of heat", "Sb on Zn's site in different crystals, at a charge of +1, as a scatterer of heat"], "method": {"programs": "VASP 6.6.1 for the forces, phono3py 4.13 for three-phonon scattering and the Boltzmann equation, FourPhonon 1.3 for four-phonon scattering, and our own scripts for the sum over the three lowest branches, isotope scattering (by Tamura's formula), relaxations, force constants and T-matrix", "steps": ["The defect's spin and starting structure were taken from a separate search of ours in VASP, among several structures. By that search's energies in r²SCAN, set against HSE06's band edges, this is its stable charge for Fermi levels from 2.21 to 3 eV above the valence-band top, in a gap of 3.03 eV.", "It was relaxed in r²SCAN in supercells of 63 and 175 sites, and from r²SCAN's structure in HSE06 and in PBEsol in 63, each at that method's own lattice constants, in a uniform background charge. Its distances and stretching constants are given for the large supercell in r²SCAN, and for the small one in the other two.", "In each of those, force constants were calculated for the guest and its first neighbours, and for any far-moved or spin-bearing atoms and their neighbours, by moves of ±0.02 Å, with symmetry used for equivalent atoms. In r²SCAN's small supercell that was done for the nearest 15 atoms, out to about the second neighbours, and every method takes the outer ones' part from there. HSE06 and PBEsol take the change from the small supercell to the large one from r²SCAN. Further out, to about 9 Å, the change in the force constants comes from the defect's strain and the pure crystal's third-order constants.", "Each phonon's rate of scattering is the T-matrix's, which holds to all orders for one defect in an endless crystal (after Mingo and others, 2010). It's averaged over the defect's orientations, multiplied by the concentration, and added to the phonon's other rates. A rate that is given for a frequency is a weighted mean over the phonons within about 12% of it, each scaled to it as the fourth power (or within about 20% and as the square, for the pure crystal's). So near a sharp resonance it can be far from the rate at that very frequency. Mass and bonds interfere, so their separate parts don't add up to the whole. A resonance here is a frequency at which one scattering channel's phase shift rises through an odd multiple of π/2, where that channel scatters as strongly as it can. It may be sharp or very broad, and is counted only if the shift goes on by at least 0.1π before it falls back. The shifts are found with the crystal's spectrum smoothed over about 0.2% of its highest frequency, so a resonance that needs a sharper feature of that spectrum, such as a flat band's edge, isn't counted. In 200 tests on coarser grids of frequencies and wavevectors, 96% gave the same result within 3%. In the others the lowest resonance moved by up to 60%, or was found on only one grid.", "The pure crystal was relaxed in each method, at 0 K and with no thermal expansion. HSE06's was relaxed in r²SCAN with the hybrid's change in the forces and stress added, as found in a supercell of 63 atoms.", "Its harmonic force constants come from moving each atom by ±0.02 Å, in r²SCAN in a supercell of 224 atoms. HSE06's and PBEsol's are those, plus the method's own difference from r²SCAN in 63 atoms. Each supercell has one k-point, away from Γ, and a cutoff of 420 eV. The dipoles' long-range part has VASP's Born charges in PBEsol, and the electronic permittivity in r²SCAN from our DFT code. It's multiplied by 1.07 in HSE06 and 0.89 in PBEsol, as fitted to their distant force constants.", "Its third- and fourth-order constants were fitted to the forces in small, randomly shaken supercells, in r²SCAN and in PBEsol. HSE06 has no fit of its own. It takes r²SCAN's, with the third order multiplied by 0.97, the ratio of the two methods' cubic forces in one shaken supercell.", "The conductivity is the lattice's alone, with three-phonon, four-phonon and natural isotope scattering, and is a mean over directions unless one is named. Relaxation times were summed over a mesh of 4,761 wavevectors, except in the three lowest branches, which our own script summed over 6,000 distinct ones that crowd towards Γ. There the three- and four-phonon rates are interpolated, with the three-phonon ones near Γ calculated on meshes two and four times as fine. For longer waves than were calculated, both are taken to fall as the square of the frequency. What the full solution of the Boltzmann equation adds to the relaxation times' result was taken from a mesh of 729 wavevectors, and the tunnelling between branches was added."], "known_error": "This method missed our pass mark against measurements at 300 K. For 11 impurities that give few free carriers, r²SCAN's added thermal resistivity is typically off by a factor of 1.6, either way, where the mark was 1.5. The worst three are off by 2.5 to 3, and the conductivity itself typically by 22%. Of 21 pairs of their samples that differ clearly, 15 are in the right order. A twelfth impurity gave no result. No oxide is in that check. It's much worse for dopants that give free carriers. For five in Si, 3C-SiC and GaN, the measured added resistivity is typically four times r²SCAN's, and can be far more, probably because the carriers' own scattering is left out. So these values aren't those of a crystal with that many free carriers. The change in the force constants is cut off beyond the nearest atoms, in every method alike. Against r²SCAN's own forces for a frozen sound wave, on ten dopants, that put the bonds' part of the scattering off by about 10% in the middle of the acoustic band, and by a typical factor of 1.5 (2.7 at worst) at the lowest frequencies tested, either way. Against published calculations of 12 defects, r²SCAN's added resistivity is within 40% for nine. For three shallow dopants it's about two to four times smaller than theirs, which we haven't explained."}, "results": {"r²SCAN": {"mean_conductivity_at_300_K_without_free_carriers_W_per_m_K": {"pure": 24.6, "1e17 per cm³": 24.5, "1e18 per cm³": 23.8, "1e19 per cm³": 20.3, "1e20 per cm³": 12.8, "1e21 per cm³": 5.35}, "defects_per_cm3_that_lower_it_by": {"a tenth": 4e+18, "half": 1.1e+20}, "with_1e20_defects_per_cm3": {"fall_at_300_K_percent": 48, "added_thermal_resistivity_at_300_K_m_K_per_kW": 37, "conductivity_at_300_K_with_part_of_the_scattering_W_per_m_K": {"the change of mass alone": 22.1, "the change of the bonds alone": 13.1}, "other_conductivities_W_per_m_K": {"across c, at 300 K": {"pure": 27.8, "with_defects": 14.6}, "along c, at 300 K": {"pure": 18.2, "with_defects": 9.21}, "at 200 K": {"pure": 43.5, "with_defects": 18.1}, "at 400 K": {"pure": 17.2, "with_defects": 10.1}, "at 600 K": {"pure": 10.6, "with_defects": 7.07}, "with boundaries that limit free paths to 20 nm, at 300 K": {"pure": 5.76, "with_defects": 4.61}, "with boundaries that limit free paths to 100 nm, at 300 K": {"pure": 10.4, "with_defects": 6.67}, "with boundaries that limit free paths to 1000 nm, at 300 K": {"pure": 17.0, "with_defects": 8.58}}, "below_which_half_of_the_heat_is_carried_by_relaxation_times_at_300_K": {"frequency_THz": {"pure": 1.7}, "free_path_nm": {"pure": 180}}, "mean_scattering_rates_of_phonons_at_300_K_per_ns": {"0.5 THz": {"by_the_defects": 0.96, "by_their_mass_alone": 0.0041, "by_their_bonds_alone": 0.89, "in_the_pure_crystal": 1.8}, "1 THz": {"by_the_defects": 45, "by_their_mass_alone": 0.08, "by_their_bonds_alone": 28, "in_the_pure_crystal": 8.0}, "1.5 THz": {"by_the_defects": 310, "by_their_mass_alone": 0.59, "by_their_bonds_alone": 290, "in_the_pure_crystal": 21}, "2 THz": {"by_the_defects": 140, "by_their_mass_alone": 3.5, "by_their_bonds_alone": 180, "in_the_pure_crystal": 37}, "3 THz": {"by_the_defects": 61, "by_their_mass_alone": 29, "by_their_bonds_alone": 64, "in_the_pure_crystal": 130}, "4 THz": {"by_the_defects": 69, "by_their_mass_alone": 37, "by_their_bonds_alone": 54, "in_the_pure_crystal": 170}}}, "lowest_resonance": {"frequency_THz": 1.3}, "the_guest's_neighbours": [{"to": "1 O", "distance_Å": 2.07, "stretching_constant_eV_per_Å2": 9.9}, {"to": "1 O", "distance_Å": 2.13, "stretching_constant_eV_per_Å2": 4.6}, {"to": "2 O", "distance_Å": 2.15, "stretching_constant_eV_per_Å2": 5.8}, {"to": "1 O", "distance_Å": 2.38, "stretching_constant_eV_per_Å2": -0.8}], "Zn's_neighbours_in_the_pure_crystal": [{"to": "1 O", "distance_Å": 1.97, "stretching_constant_eV_per_Å2": 5.5}, {"to": "3 O", "distance_Å": 2.0, "stretching_constant_eV_per_Å2": 4.9}, {"to": "1 O", "distance_Å": 2.52, "stretching_constant_eV_per_Å2": -0.7}], "principal_stiffnesses_against_moving_that_atom_alone_eV_per_Å2": {"Sb": [15.4, 16.1, 16.6], "Zn in the pure crystal": [10.4, 10.4, 11.0]}}, "HSE06": {"mean_conductivity_at_300_K_without_free_carriers_W_per_m_K": {"pure": 25.5, "1e17 per cm³": 25.4, "1e18 per cm³": 24.7, "1e19 per cm³": 21.0, "1e20 per cm³": 13.2, "1e21 per cm³": 5.44}, "defects_per_cm3_that_lower_it_by": {"a tenth": 4.2e+18, "half": 1.1e+20}, "with_1e20_defects_per_cm3": {"fall_at_300_K_percent": 48, "added_thermal_resistivity_at_300_K_m_K_per_kW": 37, "conductivity_at_300_K_with_part_of_the_scattering_W_per_m_K": {"the change of mass alone": 22.8, "the change of the bonds alone": 13.5}, "other_conductivities_W_per_m_K": {"across c, at 300 K": {"pure": 28.7, "with_defects": 14.9}, "along c, at 300 K": {"pure": 19.1, "with_defects": 9.7}, "at 200 K": {"pure": 44.8, "with_defects": 18.5}, "at 400 K": {"pure": 17.8, "with_defects": 10.3}, "at 600 K": {"pure": 11.0, "with_defects": 7.33}, "with boundaries that limit free paths to 20 nm, at 300 K": {"pure": 5.88, "with_defects": 4.65}, "with boundaries that limit free paths to 100 nm, at 300 K": {"pure": 10.7, "with_defects": 6.7}, "with boundaries that limit free paths to 1000 nm, at 300 K": {"pure": 17.4, "with_defects": 8.62}}, "below_which_half_of_the_heat_is_carried_by_relaxation_times_at_300_K": {"frequency_THz": {"pure": 1.7}, "free_path_nm": {"pure": 180}}, "mean_scattering_rates_of_phonons_at_300_K_per_ns": {"0.5 THz": {"by_the_defects": 0.89, "by_their_mass_alone": 0.0038, "by_their_bonds_alone": 0.84, "in_the_pure_crystal": 1.7}, "1 THz": {"by_the_defects": 33, "by_their_mass_alone": 0.073, "by_their_bonds_alone": 24, "in_the_pure_crystal": 8.2}, "1.5 THz": {"by_the_defects": 350, "by_their_mass_alone": 0.52, "by_their_bonds_alone": 230, "in_the_pure_crystal": 20}, "2 THz": {"by_the_defects": 170, "by_their_mass_alone": 2.7, "by_their_bonds_alone": 220, "in_the_pure_crystal": 35}, "3 THz": {"by_the_defects": 61, "by_their_mass_alone": 25, "by_their_bonds_alone": 60, "in_the_pure_crystal": 120}, "4 THz": {"by_the_defects": 70, "by_their_mass_alone": 40, "by_their_bonds_alone": 57, "in_the_pure_crystal": 170}}}, "lowest_resonance": {"frequency_THz": 1.5}, "the_guest's_neighbours": [{"to": "1 O", "distance_Å": 2.04, "stretching_constant_eV_per_Å2": 11.0}, {"to": "1 O"}, {"to": "1 O"}, {"to": "1 O", "distance_Å": 2.15, "stretching_constant_eV_per_Å2": 5.1}, {"to": "1 O", "distance_Å": 2.38, "stretching_constant_eV_per_Å2": -1.2}], "Zn's_neighbours_in_the_pure_crystal": [{"to": "1 O", "distance_Å": 1.98, "stretching_constant_eV_per_Å2": 5.2}, {"to": "3 O", "distance_Å": 2.0, "stretching_constant_eV_per_Å2": 4.9}, {"to": "1 O", "distance_Å": 2.54, "stretching_constant_eV_per_Å2": -0.8}], "principal_stiffnesses_against_moving_that_atom_alone_eV_per_Å2": {"Sb": [15.3, 16.7, 17.2], "Zn in the pure crystal": [10.7, 10.7, 10.9]}}, "PBEsol": {"no_result": "Set in the endless crystal, the defect's force constants in PBEsol leave one distortion unstable, though the supercell showed no clear instability. So it lies too near an instability for harmonic scattering rates."}}, "structure": {"host": {"cell_in_Å": {"r²SCAN": {"a": 3.317, "c": 25.809}, "HSE06": {"a": 3.313, "c": 25.837}, "PBEsol": {"a": 3.317, "c": 25.791}}, "sites_in_r²SCAN": [["Zn", "3a", 0.0, 0.0, -0.0004], ["In", "3a", 0.0, 0.0, 0.2153], ["Ga", "3a", 0.0, 0.0, 0.4313], ["O", "3a", 0.0, 0.0, 0.0973], ["O", "3a", 0.0, 0.0, 0.3548], ["O", "3a", 0.0, 0.0, 0.507], ["O", "3a", 0.0, 0.0, 0.9232]], "starting_structure": "a calculated one from the Materials Project"}, "the_guest's_place_in_r²SCAN_as_fractions_of_the_cell": [0.965, 0.931, 0.999], "nearby_atoms_in_r²SCAN_in_Å_from_the_guest_with_x_along_a_and_y_in_the_plane_of_a_and_b": [["Sb", 0.0, 0.0, 0.0], ["O", 0.0, 2.0, 0.51], ["O", 0.0, 0.26, -2.12], ["O", -1.88, -0.81, 0.65], ["O", 1.88, -0.81, 0.65], ["O", 0.0, 0.13, 2.37], ["Zn", 1.7, -2.74, -0.02], ["Zn", -1.7, -2.74, -0.02], ["Ga", -1.74, -0.8, 2.62], ["Ga", 1.74, -0.8, 2.62], ["Ga", 0.0, 2.08, 2.59], ["Zn", 3.45, 0.22, -0.04], ["Zn", -3.44, 0.22, -0.04], ["Zn", -1.7, 3.08, -0.02], ["Zn", 1.7, 3.08, -0.02]]}, "notes": {"on all the methods": ["These values are for this defect alone, spread at random, with no clusters or precipitates. The higher concentrations may be far more than the crystal can dissolve.", "A charged defect comes with free carriers or with other defects that balance its charge, and their own scattering is left out, as is any heat that carriers conduct. For a shallow dopant, the free carriers can scatter more than the dopant does.", "The charge's pull on the ions is included only within the supercell. In 16 tests in r²SCAN, carrying it on to 11 Å by Coulomb's law typically raised the added resistivity by about 10% (from −4 to +21%), so it's probably a little low here, unless other charges screen that pull. The rates at the lowest frequencies typically rose by half, and at most nearly threefold, while some others fell. In 56 more tests it moved the lowest resonance by over 10% in about a tenth, and at most by a factor of two.", "In r²SCAN the defect has less symmetry in the small supercell than in the large one. So where HSE06 and PBEsol split neighbours or stiffnesses that are alike in r²SCAN, that's probably their small supercell's doing.", "Spin–orbit coupling is left out.", "In r²SCAN, the added resistivity at 1e20 per cm³ changes by 0.4% without the finest mesh of wavevectors, by relaxation times, and by 2% if the second neighbours' own force constants come from the strain alone.", "The real material's atoms are disordered, which scatters phonons strongly. This ordered model conducts much better, so a defect lowers its conductivity by a larger share.", "The pure crystal's own force constants and scattering rates were calculated once beforehand, in 1,491 core-hours, which the runs below leave out.", "VASP prints its BRMIX warning once in a charged cell's first, rough run, since that starts from neutral atoms' density. That one is harmless."]}, "run_times": ["r²SCAN relaxation in VASP, 2 runs (63 atoms): 742 to 1,583 s each on 16 vCPUs (AMD EPYC, Intel Xeon).", "r²SCAN force constants in VASP, 3 runs (63 atoms): 3,042 to 4,256 s each on 16 vCPUs (AMD EPYC, Intel Xeon).", "the change in the force constants, and the supercell's stability, 4 runs: 2 s each on 4 vCPUs (AMD EPYC, Intel Xeon).", "r²SCAN relaxation in VASP, 2 runs (175 atoms): 816 to 2,256 s each on 32 vCPUs (AMD EPYC).", "r²SCAN force constants in VASP, 5 runs (175 atoms): 2,022 to 3,439 s each on 32 vCPUs (AMD EPYC, Intel Xeon).", "the T-matrix, and the Boltzmann equation in phono3py, 2 runs: 216 to 272 s each on 16 vCPUs (Intel Xeon).", "the scattering's phase shifts, for any resonances, 2 runs: 71 s each on 16 vCPUs (AMD EPYC).", "HSE06 relaxation in VASP (63 atoms): 819 s on 16 vCPUs (AMD EPYC).", "HSE06 force constants in VASP, 6 runs (63 atoms): 1,663 to 2,093 s each on 16 vCPUs (AMD EPYC, Intel Xeon).", "PBEsol relaxation in VASP (63 atoms): 497 s on 16 vCPUs (AMD EPYC).", "PBEsol force constants in VASP (63 atoms): 1,419 s on 16 vCPUs (Intel Xeon).", "the T-matrix, and the Boltzmann equation in phono3py, with no result: 34 s on 16 vCPUs (AMD EPYC)."]}